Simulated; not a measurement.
{"formula": "Bi25GaO39", "space_group": "P1", "property": "point defect", "of": {"defect": "interstitial Bi"}, "method": {"name": "HSE06 supercell at one k-point, with the atoms held where r²SCAN left them after a search in PBEsol, and corrected for its size", "program": "VASP 6.6.1, with our DFT code for the band gap and the permittivities, and pydefect 0.10.1 for the correction"}, "notes": ["Charges from +3 to +1 were calculated, in a supercell of 130 atoms whose images lie 10.2 Å apart. There, at one mean-value k-point, away from Γ, VASP relaxed twelve defect structures with PBEsol, and then, with r²SCAN, the best at each charge that the defect held. A relaxation stops, often at its first step in the second functional, once it is predicted to gain under 4 meV more in the first or 8 meV in the second, and that gain is counted. One that runs out of steps may have up to 50 meV left. The size correction (after Kumagai and Oba) uses a static permittivity of 38 to 48 by axis.", "The search stops at a charge of +3, though the defect has more electrons to lose. So a level may be missing where the Fermi level is low.", "But for a few atoms, the crystal's cell is nearly 2 copies of a smaller one. The smaller cell's bands and phonon branches are folded into this one's zone, so a gap may be direct, or a state or mode lie at Γ, only by that folding.", "Only its likeliest places were calculated, so a lower one may have been missed. Only the nearest neighbours are listed, so longer bonds may be left out.", "In such a compound of Bi, HSE06's gap may be too wide as well as too narrow, and the levels' depths err with it.", "The remaining notes are on the crystal's structure and ground state.", "With spin–orbit coupling a gap in r²SCAN is usually too narrow, so it needn't be nearer the real one than the gap without."], "caution": "Some of these results are doubtful; see the notes after them.", "structure": {"cell": {"a": 8.879, "b": 8.917, "c": 14.404, "alpha": 90.49, "beta": 90.35, "gamma": 109.78}, "sites": [["Bi", "1a", 0, 0, 0], ["Bi", "1a", -0.0093, 0.3274, 0.5182], ["Bi", "1a", 0.0312, 0.6745, 0.6737], ["Bi", "1a", 0.094, 0.6238, 0.9245], ["Bi", "1a", 0.1637, 0.8296, 0.1884], ["Bi", "1a", 0.2048, 0.1954, 0.3286], ["Bi", "1a", 0.2458, 0.0747, 0.5759], ["Bi", "1a", 0.2575, 0.734, 0.435], ["Bi", "1a", 0.2844, 0.4213, 0.7579], ["Bi", "1a", 0.3459, 0.0473, 0.8391], ["Bi", "1a", 0.3502, 0.3806, 0.0089], ["Bi", "1a", 0.4443, 0.594, 0.237], ["Bi", "1a", 0.4908, 0.8289, 0.6709], ["Bi", "1a", 0.4948, 0.4823, 0.5016], ["Bi", "1a", 0.5032, 0.8379, 0.0175], ["Bi", "1a", 0.5411, 0.1866, 0.167], ["Bi", "1a", 0.593, 0.1214, 0.4161], ["Bi", "1a", 0.6543, 0.3284, 0.6891], ["Bi", "1a", 0.7102, 0.6765, 0.8521], ["Bi", "1a", 0.7547, 0.257, 0.9379], ["Bi", "1a", 0.7982, 0.9295, 0.247], ["Bi", "1a", 0.8206, 0.867, 0.5095], ["Bi", "1a", 0.8438, 0.5477, 0.3373], ["Bi", "1a", 0.9154, 0.0828, 0.7451], ["Bi", "1a", 0.9961, 0.3606, 0.1574], ["Ga", "1a", 0.7668, 0.6047, 0.0902], ["O", "1a", 0.0086, 0.1058, 0.2107], ["O", "1a", 0.0166, 0.6088, 0.4567], ["O", "1a", 0.09, 0.3192, 0.0326], ["O", "1a", 0.1558, 1.0021, 0.7067], ["O", "1a", 0.1846, 0.6669, 0.7815], ["O", "1a", 0.1971, 0.1494, 0.9042], ["O", "1a", 0.211, 0.6635, 0.2725], ["O", "1a", 0.2583, 0.7239, 0.5929], ["O", "1a", 0.2652, 0.8326, 0.9738], ["O", "1a", 0.274, 0.3154, 0.5927], ["O", "1a", 0.2945, 0.357, 0.2209], ["O", "1a", 0.3094, 0.035, 0.2794], ["O", "1a", 0.3195, 0.5284, 0.4202], ["O", "1a", 0.3334, 0.5278, 0.9015], ["O", "1a", 0.3853, 0.6059, 0.0924], ["O", "1a", 0.4484, 0.2858, 0.4044], ["O", "1a", 0.4572, 0.2952, 0.7886], ["O", "1a", 0.4773, 0.9274, 0.148], ["O", "1a", 0.4813, 0.0995, 0.604], ["O", "1a", 0.4893, 0.5909, 0.7082], ["O", "1a", 0.52, 0.1123, 0.9623], ["O", "1a", 0.5749, 0.8025, 0.537], ["O", "1a", 0.652, 0.5077, 0.1947], ["O", "1a", 0.6656, 0.5053, 0.9823], ["O", "1a", 0.6897, 0.6434, 0.404], ["O", "1a", 0.688, 0.1842, 0.2799], ["O", "1a", 0.7022, 0.1613, 0.7723], ["O", "1a", 0.7578, 0.3299, 0.4711], ["O", "1a", 0.7689, 0.2241, 0.0926], ["O", "1a", 0.7829, 0.819, 0.0941], ["O", "1a", 0.7695, 0.8501, 0.7222], ["O", "1a", 0.8127, 0.5292, 0.7844], ["O", "1a", 0.8247, 0.0418, 0.919], ["O", "1a", 0.8202, 0.0214, 0.4028], ["O", "1a", 0.8837, 0.0989, 0.5922], ["O", "1a", 0.9582, 0.7959, 0.2854], ["O", "1a", 0.9575, 0.7942, 0.9038], ["O", "1a", 0.9662, 0.4203, 0.6475], ["O", "1a", 0.972, 0.5912, 0.0987]], "relaxed_in": "r²SCAN", "starting_structure": "a calculated one from the Materials Project"}, "values": {"host_band_gap_eV": 3.42, "stable_charges": null, "transition_levels": [{"charges": "+3/+1", "above_valence_band_eV": 2.58, "below_conduction_band_eV": 0.84}, {"charges": "+1/0", "above_valence_band_eV": null, "below_conduction_band_eV": null}]}, "ground_state": {"method": "r²SCAN", "program": "our DFT code", "energy_above_hull_meV_per_atom": 3, "magnetic_order": "none"}, "notes_on_the_results": {"notes": ["VASP then ran HSE06 on four of the defect's structures and on the perfect cell, with the atoms held. Those are the states that were stable in r²SCAN or might become so, and the hybrid hasn't tested any other charge. The valence-band top is the perfect cell's highest level, moved by r²SCAN's step from its k-point to the true top, and the gap of 3.4 eV is HSE06's by our DFT code. These values leave out spin–orbit coupling, which narrows the ground state's gap by 0.26 eV.", "The study in r²SCAN has these doubts. No charge more negative than +1 was calculated. The defect may rearrange again to take more carriers, so which of those are stable isn't known. The hybrid ran only on its structures, so a level beside a charge of 0 isn't settled here either.", "As the Fermi level rises through the gap, the defect's charge seems to go from +3 to +1, then 0. (+3/+1) lies 2.58 eV above the valence-band top and 0.84 eV below the conduction-band bottom. It takes more than one electron at once (negative U), and there the charge +2 lies 0.28 eV higher. (+1/0) isn't settled: at a charge of 0, its electron might trap itself in so polar a crystal, and no distortion that would trap it was calculated. It isn't known whether the defect can turn negative.", "Counting from the valence-band top, the study from r²SCAN's energies, in the same gap, has (+3/+1) at 2.56 eV; (+1/0) not settled. Not all of that study's levels are settled.", "At a charge of +3, it has 4 O at 2.10 to 2.30 Å. At a charge of +1, it has 3 O at 2.14 to 2.56 Å, and one Bi atom has moved 1.2 Å away from it.", "The remaining notes are on the crystal's structure and ground state.", "The ground state's band edges weren't searched for again with spin–orbit coupling, so its gap with that may be too wide.", "Without spin–orbit coupling, a wide gap in r²SCAN of an oxide of Bi is typically within about 10% of the measured edge of absorption."], "on_the_method": {"known_error": "This sort of defect wasn't checked systematically, but donors' levels deeper than 0.1 eV were 0.3 eV from measured ones on average, and anion vacancies' 0.5 eV."}}, "run_times": {"this_property": ["Our DFT code, r²SCAN single point (65 atoms, 12 k-points): 31 s on 16 vCPUs (AMD EPYC).", "Our DFT code, HSE06 single point with band energies (65 atoms, 6 k-points, bands at 1 k-point): 9.2 min on 32 vCPUs (AMD EPYC).", "Our DFT code, r²SCAN single point with band energies (65 atoms, 18 k-points, bands at 4 k-points): 32 s on 16 vCPUs (AMD EPYC).", "Our DFT code, r²SCAN DFPT Γ-point phonons, permittivity and Born charges with their ground state (65 atoms, 18 k-points, further k-points of its own for the field's response): 2.3 h on 16 vCPUs (AMD EPYC).", "pydefect, finite-size charge corrections, 26 runs: 2 to 18 s each on 4 vCPUs (AMD EPYC), summing to 2.0 min.", "Its runs, timed or not, include those on the perfect crystal, and the semilocal search for the defect's structures."]}}